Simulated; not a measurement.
{"formula": "S", "space_group": "P2_12_12_1", "property": "band gap", "method": {"name": "HSE06, without phonons or spin–orbit coupling, but for the values that name the coupling", "program": "dft", "known_error": "In our tests on 150 semiconductors to which it gave 1 to 4 eV, HSE06 missed the measured gap by 0.3 eV on average, and was up to about 1 eV too narrow in ionic ones."}, "notes": ["HSE06's band edges were sought on its k-mesh, at points where the ground state's bands lie at or near their edges, and where its own levels pointed to a narrower gap. So a place that symmetry doesn't fix is usually taken from those bands, and is only rough.", "Coordinates of k are in the reciprocal axes of the conventional cell.", "The remaining notes are on the crystal's structure and ground state.", "A crystal with this formula and space group has been made, but this one began from another, predicted structure, and needn't have the same arrangement of atoms.", "Another structure of this formula, a measured one (COD 9011362) in space group Fddd, made of separate S₈ molecules, lies 29 meV per atom below the crystal."], "caution": "The crystal's structure or ground state is in some doubt; see the notes after the results.", "values": {"band_gap_eV": 2.54, "gap_type": "indirect", "valence_top_at": "near k = (0.33, 0, 0)", "conduction_bottom_at": "Γ", "least_direct_gap_eV": 2.59, "least_direct_gap_at": "Γ", "band_gap_with_spin_orbit_eV": 2.54}, "measured": ["Measured on S (Fddd): band gap 2.6 eV (300 K).", "Measured on S (Fddd): band gap 2.65 eV (direct)."], "structure": {"cell": {"a": 7.056, "b": 6.782, "c": 8.197}, "sites": [["S", "4a", 0.0083, 0.156, 0.0868], ["S", "4a", 0.2372, 0.576, 0.3041], ["S", "4a", 0.2883, 0.7686, 0.1086], ["S", "4a", 0.2505, 0.0458, 0.2005]], "relaxed_in": "r²SCAN+rVV10", "starting_structure": "a calculated one from the Alexandria database"}, "ground_state": {"method": "r²SCAN+rVV10", "program": "dft", "energy_above_hull_meV_per_atom": 29, "band_gap_eV": 1.74, "magnetic_order": "none"}, "notes_on_the_results": {"notes": ["At their nearest, the two edges' k-points lie 0.30 Å⁻¹ apart.", "Spin–orbit coupling doesn't change the gap in r²SCAN on this structure, and so is taken not to change HSE06's.", "The remaining notes are on the crystal's structure and ground state.", "The crystal's relaxation moved far from the starting structure."]}, "run_times": {"this_property": ["HSE06 single point with band energies (16 atoms, 36 k-points, bands at 4 k-points): 19 s on 16 vCPUs (AMD EPYC).", "r²SCAN single point, 2 runs (16 atoms): 12 s (36 k-points) and 15 s (96 k-points) on 4 vCPUs (AMD EPYC).", "r²SCAN single point with band energies (16 atoms, 36 k-points, bands at 73 k-points): 12 s on 16 vCPUs (AMD EPYC).", "r²SCAN single point with band energies (16 atoms, 36 k-points, bands at 15 k-points): 15 s on 4 vCPUs (AMD EPYC).", "r²SCAN+SOC single point with band energies (16 atoms, 36 k-points, with a search for the band edges over many further k-points): 56 s on 16 vCPUs (AMD EPYC).", "Together these used 26 vCPU-minutes.", "Of these, the runs added for a study of the band edges with spin–orbit coupling (methods run: r²SCAN, r²SCAN+SOC) used 21 vCPU-minutes.", "A calculation may also rest on runs that weren't added for it."]}}